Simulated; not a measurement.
{"formula": "RbZn3(CO3)4", "space_group": "R32", "property": "magnetic ground state among collinear orders", "method": {"name": "r²SCAN", "program": "dft", "known_error": "On oxides and halides that come out as metals without a U in our tests, it told rightly whether a magnet has a net moment or is an antiferromagnet in 25 of 44, and gave moments to 32 of 38 that have no magnetic order. Its competing phases and elements may have used any of our builds. Put on one zero, their energies agreed within 0.13 meV per atom in nine of ten, but about one magnetic run in fifty ended in another state."}, "notes": ["The moments are spins alone, and a site's is that within a sphere whose radius is about 0.4 of its atom's shortest bond.", "A label such as O1 counts that element's sites, in the structure's order.", "Without a U, r²SCAN can turn an insulating oxide or halide with moments into a metal.", "r²SCAN can give a metal moments that are too large, or that the real one lacks, and can choose the wrong order."], "caution": "Some of these results are doubtful; see the notes after them.", "values": {"magnetic_order": "ferromagnetic", "kind_of_order_is_decided_in_this_method": false, "net_moment_μB_per_formula_unit": 1.0, "magnetisation_T": 0.053, "site_moments_μB": {"O1": 0.05, "O2": 0.06, "O3": 0.05}, "spin_polarisation_at_fermi_level_percent": -99, "whole_band_gap_of_the_insulating_spin_eV": 5.18, "list_of_orders": [{"order": "parallel spins", "energy_meV_per_magnetic_atom": 0}, {"order": "no moments", "energy_meV_per_magnetic_atom": 3.8}]}, "structure": {"cell": {"a": 9.555, "c": 8.353}, "sites": [["Rb", "3a", 0, 0, 0], ["Zn", "9d", 0.5443, 0, 0], ["C", "3b", 0, 0, 0.5], ["C", "9e", 0.4575, 0, 0.5], ["O", "9e", 0.5947, 0, 0.5], ["O", "9e", 0.8656, 0, 0.5], ["O", "18f", -0.0007, 0.2071, 0.7849]], "relaxed_in": "r²SCAN", "starting_structure": "a calculated one from the Alexandria database"}, "ground_state": {"method": "r²SCAN", "program": "dft", "energy_above_hull_meV_per_atom": 84}, "notes_on_the_results": {"notes": ["By their coarse meshes of k-points, the list's energies can be several meV off.", "The polarisation is averaged over about 0.1 eV, and is negative since it favours the minority spin.", "The magnetic order is undecided, since the lowest states are too close to rank with confidence. One of them has no moments, and the values are for another.", "No state is clearly lower than this one, of those found from eight collinear starts. The list's distances and energies, per O, are from rougher runs with fewer k-points, on the structure relaxed from parallel spins. With the full k-points, and relaxed only where that promised a gain, the best other state lies 3.6 meV per O higher. One rougher run, whose opposed spins are slight within the atomic spheres, ended 2.5 meV per O above parallel spins, and isn't counted among the other states.", "The ground state's Fermi level lies about 0.2 eV below a gap of about 4.8 eV, with 1 hole between them for every 20 atoms. A functional without exact exchange, or a high symmetry, can spread out a carrier that the real crystal traps. It is a half-metal, with its gap in the majority spin."]}}